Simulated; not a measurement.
{"fragment": "cyclo[C(O)CCHCHCCHCHCH2]", "formula": "C8H6O", "face": "Rh(211)", "about": "Part of a network of reactions for the thermal atomic layer deposition of Rh on itself. The slab was cut from the crystal at rev-vdW-DF2's lattice (a = 3.811 Å), and is 8.4 Å thick, with its lowest 50% of atoms held. It has (111) terraces three atoms wide, between (100) steps. In rev-vdW-DF2's tests of this slab with Cl, CO and an adatom, a finer k-mesh than the energies' moved an energy of adsorption by up to 0.02 eV (1.3%), a wider cell (where the site was the same) by 0.006 eV (0.4%), and more held layers by 0.03 eV (1.7%), where the percentages are of those energies' mean size. The clean slab has no moment in rev-vdW-DF2, but r²SCAN+rVV10 has a magnetic state that is 2 meV an atom lower, which isn't used.", "method": "Plane-wave PAW DFT. rev-vdW-DF2 made the structures and vibrations, from starts that learned potentials proposed, and r²SCAN+rVV10, optB88-vdW and RPBE are single points on those structures. optB88-vdW is close kin to rev-vdW-DF2, so their agreement shows little, and RPBE has no dispersion, so it binds large fragments too weakly. A star marks what is adsorbed. Each fragment is alone in its cell on a clean face, where a film that grows is crowded and rough. Energies are electronic, with no zero-point energy unless they say so. The slab is Rh72, with its lowest 36 atoms held, in a cell of 1.07 nm² by 25 Å, with a dipole correction. Its k-mesh is 2×2 shifted for structures and 3×3 for energies, which are extrapolated from a Gaussian smearing of 0.2 eV. Each energy had a search for lower electronic states. rev-vdW-DF2's also tested for a magnet, and the other methods have spin only where it found one. Free molecules and solids were relaxed in rev-vdW-DF2 too, in cells and meshes of their own, and each method has one cutoff for them and the slab. Atoms count as bonded within 1.22 times the sum of their covalent radii plus 0.1 Å, and hollows of different stacking aren't told apart. Wavenumbers are with the slab held still, so by the reduced mass the stretch of a bond to one of its atoms is too low, by up to about half where that atom is much the lighter.", "search": "The learned potential PET-MAD relaxed 112 starts, which were made by docking it at random sites. It then tried 96 changes to the lowest. Another learned potential relaxed 144 more starts. DFT relaxed 5 of the proposed structures.", "known_errors": ["Against 9 binding energies of H, O and small molecules on Ru, Rh and Ir, derived from measurements, the mean absolute error was 0.33 eV (29% of the mean size) in rev-vdW-DF2, 0.49 (43%) in r²SCAN+rVV10, 0.33 (29%) in optB88-vdW and 0.29 (25%) in RPBE. In rev-vdW-DF2, all of them were too strong. RPBE's error is mostly that of NH₃ and two alkanes, which it binds too weakly or not at all. In rev-vdW-DF2, 7 differences between them of over 0.2 eV (0.61 on average) were 25% off, and 100% had the right sign. So rev-vdW-DF2 missed our pass mark (0.2 eV and 25%, with differences under 50% off and 85% right in sign). Trends between faces are barely tested. No measured case had a halogen, a precursor or a large ligand, or was on Mo or a compound.", "A random 75 early fragments were searched again, about three times as hard and from another seed. In rev-vdW-DF2 that found a state over 0.1 eV lower (3% of a mean formation energy) in 6 of them, by at most 0.8 eV. The larger ones among them had had about 50 to 65 starts on PET-MAD, where later ones have 112."], "first_starts_that_became_something_else_on_PET-MAD": {"cyclo[C(O)CCHCHCCCHCH2]* + H*": 5, "cyclo[C(O)CCHCCCHCHCH2]* + H*": 3, "[O][C]1[CH2][CH]2[CH][C][CH][CH][C]12*": 2, "[O][C]1[CH2][CH][CH]2[C][CH][CH][C]12*": 2, "others": 9}, "formation_energy_eV": {"reaction": "H2O(g) + 8 CH4(g) → cyclo[C(O)CCHCHCCHCHCH2]* + 14 H2(g)", "rev-vdW-DF2": 8.14, "r²SCAN+rVV10": 8.98, "optB88-vdW": 8.28, "RPBE": 11.68, "range": "3.54 eV, 38% of their mean size (0.84 eV without RPBE)", "signs": "agree"}, "in_rev-vdW-DF2": {"bonded": "O to 1 Rh; C to 1 Rh (×4); C to 2 Rh (×3)", "bonds_to_the_slab_Å": {"O1–Rh(s)": [2.0], "C2–Rh(s)": [2.18], "C3–Rh(s)": [2.08, 2.09], "C4–Rh(s)": [2.25], "C6–Rh(s)": [2.33, 2.46], "C8–Rh(s)": [2.01, 2.05], "C9–Rh(s)": [2.25], "C11–Rh(s)": [2.23]}, "own_bonds_Å": {"O1–C2": 1.33, "C2–C3": 1.49, "C3–C4": 1.49, "C4–C6": 1.45, "C6–C8": 1.47, "C8–C9": 1.46, "C9–C11": 1.42, "C2–C13": 1.53, "C11–C13": 1.53}, "bader_charge_e": -0.85, "bader_charges_e": {"O1": -0.99, "C2": 0.58, "C3": -0.21, "C4": -0.09, "C6": -0.11, "C8": -0.19, "C9": -0.07, "C11": -0.07, "C13": 0.04}, "work_function_eV": {"clean": 5.15, "with_it": 4.51}, "d_band_centre_of_the_bonded_atoms_when_clean_eV": -1.75, "largest_move_of_a_slab_atom_Å": 0.35, "wavenumbers_cm-1": "117 146 172 204 271 292 314 343 356 373 402 430 490 503 544 612 661 696 729 750 759 827 874 892 900 904 998 1059 1107 1136 1153 1182 1216 1256 1279 1291 1328 1384 1405 2897 2942 2950 2985 2994 3037", "poses_and_their_eV_above_it_on_the_structures_mesh": [["O to 1 Rh; C to 1 Rh (×4); C to 2 Rh (×3)", 0.0], ["O to 2 Rh; C to 1 Rh (×5); C to 2 Rh; C to 3 Rh", 0.02], ["O to 2 Rh; C to 2 Rh (×2); C to 1 Rh (×4)", 0.1], ["O to 1 Rh; C to 1 Rh (×2); C to 2 Rh (×3)", 0.19]], "structure_Å": "O1 0.00 0.00 1.74; C2 -0.35 -1.26 1.47; C3 -1.60 -1.53 0.73; C4 -2.45 -2.68 1.14; H5 -3.23 -2.37 1.86; C6 -1.87 -3.99 1.38; H7 -2.09 -4.45 2.36; C8 -0.69 -4.50 0.68; C9 0.70 -4.48 1.13; H10 1.22 -5.45 1.19; C11 1.28 -3.34 1.75; H12 2.21 -3.52 2.30; C13 0.41 -2.25 2.37; H14 1.05 -1.62 3.00; H15 -0.31 -2.74 3.05; Rh(s) 0.30 0.95 0.01; Rh(s) -0.04 -1.63 -0.66; Rh(s) -2.18 -0.01 -0.57; Rh(s) -3.81 -4.12 0.08; Rh(s) -1.81 -6.02 0.00; Rh(s) -0.42 -4.19 -1.33; Rh(s) 1.96 -3.38 -0.38"}, "run_times": ["a search for a fragment's poses with the learned potential PET-MAD (87 atoms): 1,201 s on 16 vCPUs (Intel Xeon).", "relaxations with a learned potential, and not DFT (87 atoms): 35 s on one shared H100.", "rev-vdW-DF2 relaxation of a slab, 6 runs (72 to 87 atoms): 34 to 353 s each on 16 vCPUs (AMD EPYC, Intel Xeon).", "rev-vdW-DF2 single point on a slab, with a search for lower electronic states, 4 runs (72 to 87 atoms): 25 to 557 s each on 16 vCPUs (AMD EPYC).", "r²SCAN+rVV10 single point on a slab, with a search for lower electronic states, 2 runs (72 to 87 atoms): 122 to 762 s each on 16 vCPUs (AMD EPYC, Intel Xeon).", "optB88-vdW single point on a slab, with a search for lower electronic states, 2 runs (72 to 87 atoms): 38 to 153 s each on 16 vCPUs (AMD EPYC, Intel Xeon).", "RPBE single point on a slab, with a search for lower electronic states, 2 runs (72 to 87 atoms): 29 to 72 s each on 16 vCPUs (AMD EPYC).", "rev-vdW-DF2 force constants of an adsorbate by finite differences in the DFT code, 3 runs (87 atoms): 558 to 612 s each on 16 vCPUs (AMD EPYC)."]}